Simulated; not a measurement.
{"formula": "K2Pb(SO4)2", "space_group": "R-3m", "property": "point defect", "of": {"defect": "Cl on O's site", "site": ["O", "6c", 0, 0, 0.3315]}, "method": {"name": "r²SCAN supercell at one k-point, searched from several starting structures in PBEsol, relaxed in VASP, given its energies by single points in our DFT code, corrected for its size, and set against HSE06's band edges", "program": "VASP 6.6.1 for the supercells' structures, with our DFT code for their energies, our DFT code for the band edges and the permittivity, and pydefect 0.10.1 for the correction", "known_error": "Twenty donors' levels were 0.15 eV from measured ones on average, but the seven deeper than 0.1 eV were 0.4 off and the worst 1.4, and localised holes were up to 0.8 eV too deep; formation energies were 0.5 eV off for Schottky and Frenkel pairs, nearly all in halides, and a like calculation of neutral oxygen vacancies was 0.8 eV off. All those tests but the oxygen vacancies' had VASP's energies for the supercells, and not our DFT code's. The cells weren't relaxed again in our DFT code, which would usually change the energies only slightly."}, "notes": ["Charges from +1 to −1 were calculated, in a supercell of 78 atoms whose images lie 10.9 Å apart. There, at one mean-value k-point, away from Γ, VASP relaxed twelve defect structures with PBEsol, and then, with r²SCAN, the best at each charge that the defect held. A relaxation stops, often at its first step in the second functional, once it is predicted to gain under 4 meV more in the first or 8 meV in the second, and that gain is counted. One that runs out of steps may have up to 50 meV left. The size correction (after Kumagai and Oba) uses a static permittivity of 8 to 45 by axis. Of two sites it is on the one that is lowest at a charge of +1, by 0.19 eV in PBEsol. Its other charges were started only there, and on another site its levels may differ.", "The remaining notes are on the crystal's structure and ground state.", "The gap in r²SCAN is typically 20 to 30% too narrow, by our tests.", "With spin–orbit coupling a gap in r²SCAN is usually too narrow, so it needn't be nearer the real one than the gap without."], "caution": "Some of these results are doubtful; see the notes after them.", "values": {"host_band_gap_eV": 6.07, "stable_charges": [1, 0, -1], "transition_levels": [{"charges": "+1/0", "above_valence_band_eV": 2.91, "below_conduction_band_eV": 3.15}, {"charges": "0/-1", "above_valence_band_eV": 2.96, "below_conduction_band_eV": 3.11, "kind": "hole localised at the defect"}], "formation_energy_with_fermi_level_at_valence_band_top_eV": {"+1": -0.92, "0": 1.99, "-1": 4.95}, "formation_energy_with_fermi_level_in_mid_gap_eV": 1.92, "growth_for_these_energies": {"favours_the_defect": "most", "chemical_potentials_from_elements_at_0_K_eV": {"Cl": -1.2, "O": -1.96}, "in_equilibrium_with": ["Cl₂ gas at 1000 K and 1 bar", "elemental S", "solid K₃PbCl₅ (structure by analogy)", "solid KPb₂Cl₅ from the Materials Project"]}, "unpaired_electrons": {"+1": 0, "0": 1, "-1": 0}}, "structure": {"cell": {"a": 5.495, "c": 20.831}, "sites": [["K", "6c", 0, 0, 0.2019], ["Pb", "3a", 0, 0, 0], ["S", "6c", 0, 0, 0.4022], ["O", "6c", 0, 0, 0.3315], ["O", "18h", 0.1471, 0.8529, 0.5734]], "relaxed_in": "r²SCAN", "starting_structure": "a measured one from the Crystallography Open Database"}, "ground_state": {"method": "r²SCAN", "program": "our DFT code", "energy_above_hull_meV_per_atom": 0, "magnetic_order": "none"}, "notes_on_the_results": {"notes": ["Aligned by the mean electrostatic potential, HSE06's valence-band top lies 0.67 eV below r²SCAN's, and its conduction-band bottom 0.25 eV above r²SCAN's, whose gap is 5.15 eV with the supercell's settings. These values leave out spin–orbit coupling, which narrows the ground state's gap by 0.72 eV. Unless it is said below, a deep level stays put while those edges move, so its depth changes by that edge's shift.", "The formation energies and levels are from single points in our DFT code with r²SCAN, at the same k-point, on the structures that VASP relaxed: the perfect cell's and the defect's at charges of +1, 0 and −1, and also as the trapped hole distorts it. The elements' energies are our DFT code's too, as the chemical potentials are. The structures, the spins, the orbitals that decide which states count and the relaxation that follows a capture are VASP's. So are r²SCAN's own gap and band edges above, and the energy by which the perfect crystal traps a carrier, which therefore compares only roughly with the energies here.", "At the level (0/−1) the hole is localised on and around one S (one with 3 O neighbours). Its energy is taken from the orbital that it empties, in the distorted cell with that orbital filled, since r²SCAN would spread it out, and moves with the valence-band top from r²SCAN to HSE06. In our tests holes that spread this far over their neighbours came out 0.2 to 0.3 eV too deep in a cell of the usual size.", "At a charge of +1, it has 1 S at 2.06 Å and 1 K at 2.85 Å, where O had 1 S at 1.47 Å and 1 K at 2.70 Å. At a charge of −1, it has 1 K at 2.74 Å, 3 Pb at 2.85 Å, 12 O at 2.94 to 3.25 Å and 1 S at 3.14 Å, where O had 1 S at 1.47 Å, 12 O at 2.43 to 3.35 Å and 1 K at 2.70 Å, and lies 0.4 Å off the site, and one S atom has moved 1.3 Å away from the defect's site. At a charge of 0 the defect has the localised hole. 32% of its orbital is on one S, with 49% in all on three O nearby. The S's 3 bonds to O, of 1.54 Å, shorten by 0.06 Å. Farther out, three Pb at 3.84 Å move most, by 0.21 Å outwards.", "The following capture's numbers are only for information, and aren't settled, since the carrier is loosely trapped, and in GaN such a one's emission came out 0.8 eV too low. At a charge of 0 the defect can capture an electron from the conduction-band bottom, which frees 3.11 eV. The atoms then move, by 5.5 amu^½ Å in mass-weighted distance, and give 1.46 eV to phonons, so the emission peaks at 1.65 eV. Of that relaxation, 0.53 eV is the correction for the cell's size, mostly for the ions' polarisation beyond it. The motion and its forces are only those within the cell. By the forces that set off that motion, the phonons' mean energy is 80 meV, and so the Huang–Rhys factor is 18. That makes the band 0.81 eV wide at half its height in the cold, and 0.84 eV at 300 K. The two states' parabolas cross 0.47 eV up, which is the classical barrier to capture without light. Any error in HSE06's gap passes into these energies.", "By this method a hole also traps itself in the perfect crystal, by 1.04 eV, so no more than the rest of its depth binds it to the defect.", "Cl₂ and O₂ are taken as no richer than at 1000 K and 1 bar, and all else is at 0 K. With the Fermi level less than 0.92 eV above the valence-band top, or less than 1.12 eV below the conduction-band bottom, its energy is below zero, so it would form until it had pushed the Fermi level back. The supercell's shape and volume were held, and the strain around this Cl reaches its images, so the formation energies may be too high or too low.", "The charge 0 is stable by only 0.02 eV, which is within this method's error, so it may not be stable at all. Only the nearest neighbours are listed, so longer bonds may be left out. In such a compound of Pb, HSE06's gap may be too wide as well as too narrow, and the levels' depths err with it. The edges' error also passes into the formation energies of charged states, and of those with a shallow or localised carrier.", "The remaining notes are on the crystal's structure and ground state.", "Learned potentials relaxed some other structures of this formula and put them higher, and DFT didn't calculate them, so one may still be lower."]}, "run_times": {"this_property": ["Our DFT code, r²SCAN single point, 7 runs: from 7 s (13 atoms, 108 k-points) to 38 s (78 atoms, 1 k-point, spin-polarised) on 4 vCPUs, summing to 2.3 min.", "Our DFT code, HSE06 single point with band energies (13 atoms, 36 k-points, bands at 3 k-points): 33 s on 16 vCPUs (AMD EPYC).", "Our DFT code, r²SCAN single point with band energies, 2 runs (13 atoms, 108 k-points): 6 s (bands at 4 k-points) and 7 s (bands at 16 k-points) on 4 vCPUs.", "Our DFT code, r²SCAN DFPT Γ-point phonons, permittivity and Born charges with their ground state (13 atoms, 108 k-points, further k-points of its own for the field's response): 24 s on 16 vCPUs (AMD EPYC).", "pydefect, finite-size charge corrections, 19 runs: 3 to 4 s each on 4 vCPUs (AMD EPYC), summing to 62 s.", "Its runs, timed or not, include those on the perfect crystal, and any on an element, but not those behind its hull of competing phases."]}}